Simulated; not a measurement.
{"formula": "NaRu(CO3)2", "space_group": "R-3", "property": "orbital make-up of the electronic states", "method": {"name": "r²SCAN, with Löwdin's projections of the states", "program": "our DFT code", "known_error": "In our tests on 61 crystals, our DFT code and VASP agreed within 0.05 eV on a centre and 1 point on a share nine times in ten, but another choice of orbitals often changes a share by 10 to 60% of itself, and typically moves a centre by 0.1 eV, or by 0.3 for an early metal's d and 0.7 for a metal's p."}, "notes": ["Our DFT code projects the states on free atoms' orbitals, made orthogonal by Löwdin's method, and our own script averages over energy, so counts and shares are approximate.", "A shell's centre is the mean energy of the middle 80% of its filled states, over all its element's atoms, and its marks are the means around their 10% and 90% points. Its count includes its share of the bonds, so a formally empty shell has one too.", "What a shell has below the lowest energy that is counted, as in the 2s bands of N, O and F, is left out, so its count can be short.", "Energies are from the valence-band top, and states are counted down to −12 eV. A shell may have gaps between its marks, so its centre is a mean and needn't be a level. Weight in a distant band can pull a mark far out, and the centre too.", "The shares of the highest filled and the lowest empty state are means over any states that are degenerate with them. Those within 0.3 eV can differ, since a flatter band nearby can outweigh that state.", "The rest of the states lies in shells that aren't named, such as most elements' outer s, or in no orbital, as between the atoms. Most metals' empty p shells aren't projected on, so their neighbours' counts and shares take in part of that weight.", "The remaining notes are on the crystal's structure and ground state.", "r²SCAN can choose the wrong magnetic order, or give one to a crystal that really has none."], "caution": "The crystal's structure or ground state is in some doubt; see the notes after the results.", "structure": {"cell": {"a": 4.751, "c": 15.96}, "sites": [["Na", "3a", 0, 0, 0], ["Ru", "3b", 0, 0, 0.5], ["C", "6c", 0, 0, 0.2379], ["O", "18f", 0.0157, 0.2781, 0.2391]], "relaxed_in": "r²SCAN", "starting_structure": "a calculated one from the Alexandria database"}, "values": {"filled_shells": {"Ru 4d": {"electrons_per_atom": 6.3, "centre_eV": -1.97, "lower_mark_eV": -7.4, "upper_mark_eV": -0.1}, "C 2p": {"electrons_per_atom": 1.4, "centre_eV": -7.92, "lower_mark_eV": -8.8, "upper_mark_eV": -5.7}, "O 2p": {"electrons_per_atom": 4.7, "centre_eV": -5.18, "lower_mark_eV": -9.2, "upper_mark_eV": -2.5}}, "shares_within_0.3_eV_of_the_valence_band_top_percent": {"Ru 4d": 80, "O 2p": 16, "C 2p": 1, "the rest": 3}, "shares_within_0.3_eV_of_the_conduction_band_bottom_percent": {"Ru 4d": 81, "O 2p": 15, "C 2p": 3, "the rest": 1}, "shares_of_the_highest_filled_state_percent": {"Ru 4d": 77, "O 2p": 19, "C 2p": 1, "the rest": 3}, "shares_of_the_lowest_empty_state_percent": {"Ru 4d": 80, "O 2p": 14, "C 2p": 5, "the rest": 1}}, "ground_state": {"method": "r²SCAN", "program": "our DFT code", "energy_above_hull_meV_per_atom": 1, "magnetic_order": "antiferromagnetic"}, "notes_on_the_results": {"notes": ["The remaining notes are on the crystal's structure and ground state.", "Without a U, the gap in r²SCAN of a compound with moments on an open d shell can be several times too narrow.", "The ground state leaves out spin–orbit coupling, which is strong on Ru, and can change or remove the moments, and with them the order and any gap."]}, "run_times": {"this_property": ["Our DFT code, r²SCAN single point with density of states (20 atoms, 120 k-points, 960-point k-mesh for the density of states, spin-polarised): 2.5 min on 16 vCPUs (Intel Xeon)."]}}